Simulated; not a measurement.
{"formula": "Ba2CeSbO6", "space_group": "C2/m", "property": "magnetic ordering temperature, exchange couplings and magnons", "method": {"name": "r²SCAN+U (U = 1 eV on Ce) fit to collinear orders' energies, with a classical Monte Carlo", "program": "The DFT code and UppASD 6.0.2", "known_error": "Our tests had too few crystals with such spins to give its error."}, "notes": ["These values belong to the calculated collinear order, which may well not be the real one, and another order would have others.", "The couplings are from the energies of collinear orders, with the relaxed crystal held. 18 runs were made, in cells of up to 40 atoms. The k-meshes have 16 to 36 points.", "The Curie–Weiss temperature is much rougher than an ordering temperature, and can have the wrong sign where couplings compete.", "With the same couplings, quantum spins S would have mean-field and Curie–Weiss temperatures (S + 1)/S times as large as these classical ones.", "With a U the couplings and magnons may still be too strong. Classical spins order too low, which can hide that in the temperature.", "The remaining notes are on the crystal's structure and ground state.", "In our tests on UO₂, CeO₂ and CeF₃, the gap in r²SCAN+U was about 1 to 3 eV too narrow (against the measured gaps in Chen and Kaltsoyannis, J. Phys. Chem. C 126, 11426, 2022; Lukens et al., Chemical Science, 2023; and Itoh et al., Journal of Luminescence, 2009).", "r²SCAN+U can choose the wrong magnetic order, or give one to a crystal that really has none."], "caution": "Some of these results are doubtful; see the notes after them.", "structure": {"cell": {"a": 10.518, "b": 6.073, "c": 6.116, "beta": 125.3}, "sites": [["Ba", "4i", 0.2487, 0, 0.746], ["Ce", "2a", 0, 0, 0], ["Sb", "2d", 0, 0.5, 0.5], ["O", "4i", 0.2704, 0, 0.2189], ["O", "8j", 0.0271, 0.2681, 0.2985]], "relaxed_in": "r²SCAN+U (U = 1 eV on Ce)", "starting_structure": "a calculated one from the Open Quantum Materials Database"}, "values": {"curie_temperature_K": null}, "ground_state": {"method": "r²SCAN+U", "program": "dft", "energy_above_hull_meV_per_atom": 0, "magnetic_order": "ferromagnetic", "kind_of_order_is_decided_in_this_method": false}, "notes_on_the_results": {"notes": ["Because of the f moments of Ce, none of the figures below is given as a value.", "They are fitted to E = −Σ J e·e over pairs of unit vectors, so a positive J favours parallel spins. There are 6 couplings, out to 8.6 Å, which take in those of longer bonds. The fit misses the energies by 0.00 meV per spin, where those energies span 0.10 meV per spin. The spins are Ce 1.0 μB, by the orders' net moments. Spin–orbit coupling is left out, and the functional describes the f moments of Ce badly, so what follows may be far from the truth. One of the orders lies 0.10 meV per spin below the calculated order.", "The chief couplings in meV, each with the first atom's number of such neighbours: Ce–Ce −0.01 (6 at 6.07 Å), −0.01 (4 at 6.09 Å), −0.01 (2 at 6.12 Å), 0.00 (2 at 8.58 Å), 0.00 (4 at 8.62 Å).", "All of one atom's couplings add up to: Ce −0.14 meV.", "Cooled in UppASD, the model ends in another collinear order, 0.10 meV per spin below this order. In that state the Ce–Ce pairs at 6.07 Å that are parallel in this order have a mean cosine of −0.33, and the Ce–Ce pairs at 6.12 Å that are parallel in this order have a mean cosine of −1.00.", "In a classical Monte Carlo (UppASD) the cooled state orders at 0.11 K, against 0.23 K in mean field. That state isn't the collinear order that was calculated. The Curie–Weiss temperature is −0.53 K.", "The remaining notes are on the crystal's structure and ground state.", "The magnetic order is undecided, since the lowest states are too close to rank with confidence."]}, "run_times": {"this_property": ["r²SCAN+U single point, 6 runs (20 atoms, spin-polarised): from 38 s (36 k-points) to 45 s (32 k-points) on 4 vCPUs (AMD EPYC), summing to 4.1 min.", "r²SCAN+U single point, 12 runs (spin-polarised): from 19 s (20 atoms, 36 k-points) to 49 s (40 atoms, 18 k-points) on 16 vCPUs (AMD EPYC), summing to 6.4 min.", "UppASD, classical Heisenberg Monte Carlo temperature scan with the model's ground state (1 spin and 9 couplings per cell, supercells of some thousands of spins): 40 s on 16 vCPUs (AMD EPYC).", "Together these used 2.2 vCPU-hours."]}}